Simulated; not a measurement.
{"formula": "Ag2O", "space_group": "Pn-3m", "property": "point defect", "of": {"defect": "Cl on O's site"}, "method": {"name": "r²SCAN supercell at one k-point, searched from several starting structures in PBEsol, corrected for its size, and set against HSE06's band edges", "program": "VASP 6.6.1, with our DFT code for the band edges and the permittivity, and pydefect 0.10.1 for the correction", "known_error": "Twenty donors' levels were 0.15 eV from measured ones on average, but the seven deeper than 0.1 eV were 0.4 off and the worst 1.4; formation energies were 0.5 eV off for Schottky and Frenkel pairs, nearly all in halides, and a like calculation of neutral oxygen vacancies was 0.8 eV off."}, "notes": ["Charges from +1 to −1 were calculated, in a supercell of 48 atoms whose images lie 9.5 Å apart. There, at one mean-value k-point, away from Γ, VASP relaxed eleven defect structures with PBEsol, and then, with r²SCAN, the best at each charge that the defect held. A relaxation stops, often at its first step in the second functional, once it is predicted to gain under 4 meV more in the first or 8 meV in the second, and that gain is counted. One that runs out of steps may have up to 50 meV left. The size correction (after Kumagai and Oba) uses a static permittivity of 6.9, from our DFT code's perturbation theory with r²SCAN. That functional gives this crystal a direct gap of only 0.24 eV, so the permittivity is a rough one, from a coarse k-mesh that avoids the points of high symmetry.", "Only the nearest neighbours are listed, so longer bonds may be left out.", "The remaining notes are on the crystal's structure and ground state.", "r²SCAN puts Cu's and Ag's filled d levels too high, so such a compound's gap is typically 0.8 to 1.5 eV too narrow, and can close."], "caution": "Some of these results are doubtful; see the notes after them.", "structure": {"origin_choice": 2, "cell": {"a": 4.757}, "sites": [["Ag", "4b", 0, 0, 0], ["O", "2a", 0.25, 0.25, 0.25]], "relaxed_in": "r²SCAN", "starting_structure": "a measured one from the Crystallography Open Database"}, "values": {"stable_charges": null, "transition_levels": null, "formation_energy_with_fermi_level_at_valence_band_top_eV": null, "formation_energy_with_fermi_level_in_mid_gap_eV": null}, "ground_state": {"method": "r²SCAN", "program": "our DFT code", "energy_above_hull_meV_per_atom": 0, "magnetic_order": "none"}, "notes_on_the_results": {"notes": ["The band edges are HSE06's, by our DFT code, 1.1 eV apart. Aligned by the mean electrostatic potential, HSE06's valence-band top lies 0.60 eV below r²SCAN's, and its conduction-band bottom 0.30 eV above r²SCAN's, whose gap is 0.24 eV with the supercell's settings. Unless it is said below, a deep level stays put while those edges move, so its depth changes by that edge's shift.", "The defect's levels aren't settled, since at a charge of 0 and −1 the whole cell rearranged. Started from the same rearrangement, the perfect supercell gains nothing that matters in PBEsol, so the rearrangement is the defect's own, and reaches too far for this cell.", "The study goes on without counting those runs of the defect, so none of the numbers below is settled. That leaves no calculated state at a charge of 0 and −1, though one there may be stable. It may lie far lower, so any formation energy below may be far too high, and any charge beyond those that were calculated is a guess. As the Fermi level rises through the gap, the defect's charge goes from +1 to 0. (+1/0) isn't settled: at a charge of 0, a state that holds its electron may be missing. It isn't known whether the defect can turn negative.", "At a charge of +1, it has 4 Ag at 2.51 to 2.58 Å, where O had 4 Ag at 2.06 Å, and lies 0.9 Å off the site, and 3 Ag atoms have moved 0.8 Å off their sites.", "Formation energy, not settled: 1.19 eV with the Fermi level in mid-gap (0.62 eV at the valence-band top and 1.61 eV or less at the conduction-band bottom), with chemical potentials, counted from the elements at 0 K, of −1.21 eV for Cl and −0.30 eV for O, in equilibrium with solid Ag₃O from the Materials Project and solid AgCl from the Materials Project. By these energies the crystal can't form from O₂ at 1000 K and 1 bar (−1.10 eV for O), so the growth that needs the least of that gas is taken, whether or not it is the best.", "At a charge of 0 and −1 at least one starting structure didn't settle, or rearranged the whole cell, and is left out.", "These further numbers aren't settled. States at a charge of 0 and −1 aren't counted, since the whole cell rearranged. If they are counted, then by r²SCAN's own states, at +1, 0 and −1, (+1/−1) lies 0.53 eV below the conduction-band bottom, the metastable (+1/0) lies 0.19 eV below the conduction-band bottom and the uncounted state at a charge of 0 misses being stable by 0.33 eV."]}, "run_times": {"this_property": ["Our DFT code, r²SCAN single point (6 atoms, 5×5×5 k-mesh): 7 s on 4 vCPUs (Intel Xeon).", "Our DFT code, HSE06 single point (6 atoms, 128 k-points): 10 s on 16 vCPUs (AMD EPYC).", "Our DFT code, r²SCAN single point with band energies (6 atoms, 256 k-points, bands at 4 k-points): 9 s on 4 vCPUs (Intel Xeon).", "Our DFT code, r²SCAN DFPT permittivity and Born charges with their ground state (6 atoms, 5×5×5 k-mesh): 2.3 min on 4 vCPUs (Intel Xeon).", "Our DFT code, r²SCAN DFPT Γ-point phonons with their ground state (6 atoms, 5×5×5 k-mesh): 10 min on 4 vCPUs (Intel Xeon).", "pydefect, finite-size charge corrections, 10 runs: 2 to 4 s each on 4 vCPUs (Intel Xeon), summing to 23 s.", "Its runs, timed or not, include those on the perfect crystal, and any on an element, but not those behind its hull of competing phases."]}}